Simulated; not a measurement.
{"material": "amorphous SiO₂/largely crystalline HfO₂ with an oxide layer of 50% Ca and 50% La, at 3.6×10¹⁴ cations/cm²", "family": "thinner and thicker dipole layers between amorphous silica and largely crystalline hafnia", "design": {"dopant": "Ca", "codopant": "La", "share": 50, "cations": 4}, "added_cations_1e14_per_cm2": {"Ca": 1.81, "La": 1.81}, "method": "Learned potentials made this structure. NEP89 quenched the two films, and PET-MAD relaxed them, and then, with every mass set to 25 u, melted the middle of the stack at 5000 K, held it at 3200 K for 4.5 ps, cooled it to 1400 K in 9 ps and then to 100 K, and relaxed it. r²SCAN at 500 eV (PAW, Γ point, dipole correction) then relaxed it for up to 12 steps, towards 0.12 eV/Å. Atoms tagged 0 stayed where the potentials put them, and those tagged 2 moved as one body. The undoped stacks' and crystalline oxides' values were calculated beforehand in the DFT code, with the same PAW files. A threshold shift is the vacuum step of a blank, which is the same stack with a layer of HfO₂, less this stack's. The blank's layer has as many cations as this one. What HSE06 adds to the blank is taken from a blank with eight. No cell was tested for whether bonds still join the silica to the hafnia.", "check_against_measurements": "At this dose the method failed its check. With La, Al and Y, mean shifts from the blank were 0.165 V off, where predicting no shift gives 0.166, though the three came out in the measured order. From the stack with no layer, which wasn't the check's zero, they were 0.05 V off. The measured values were interpolated or scaled from other doses, and the other elements and quantities are unchecked at this one. No measured shift was compared for Ca. Measured with La alone, in other stacks: −55 mV for each 10¹⁴/cm² (Suarez-Segovia et al., IEEE Electron Device Letters), and −0.35 V from a cap of unknown dose (Sato et al., VLSI Symposium 2008).", "limits": "There is no silicon channel, gate metal or fixed charge, and the layer was put at the interface by hand. The potentials have no explicit long-range electrostatics. PET-MAD's energies favour large dipoles more than r²SCAN's do, so it probably exaggerates differences between layers. The slab's free faces can set its gap. The melt's height is fixed by an assumed volume for each oxide, which the added thickness mostly repeats.", "note": "This is one small glass. Its step scatters from glass to glass by 0.6 to 1.2 V, depending on the layer, so only the mean of many is a prediction. A state's shares are as the DFT code divides it among the atoms, and another division would give other shares.", "zero_of_the_shifts": "The blank only adds HfO₂ to HfO₂, which should shift nothing, yet its vacuum step lies 0.21 ± 0.05 V from that of the stack with no layer, for an unknown cause. So the zero of these shifts is unsure by about that much, and those from the blank were mostly more negative than the measured ones.", "threshold_shift_of_all_cells_V": {"mean": -0.35, "standard_error": 0.078, "cells": 127, "mean_from_the_stack_with_no_layer": -0.136}, "r2SCAN": {"vacuum_step_hafnia_less_silica_eV": -1.229, "slab_gap_eV": 4.32, "highest_filled_state_shares": {"O": 0.95, "Si": 0.03, "Hf": 0.01, "La": 0.0, "Ca": 0.01}, "lowest_empty_state_shares": {"O": 0.39, "Si": 0.0, "Hf": 0.56, "La": 0.03, "Ca": 0.02}, "threshold_shift_V": -0.162, "largest_force_left_eV_per_angstrom": 0.064, "dopants": {"Ca": {"effective_coordination_number": 5.11, "oxygen_bond_angstrom": 2.461, "share_of_its_oxygens_on_Si": 0.08, "share_of_its_oxygens_on_Hf": 0.92}, "La": {"effective_coordination_number": 4.81, "oxygen_bond_angstrom": 2.416, "share_of_its_oxygens_on_Si": 0.09, "share_of_its_oxygens_on_Hf": 0.91}}, "Si_O_Si_bridges": 43, "oxygens_on_one_Si": 10, "O_O_bonds": 0}, "structure_from_the_learned_potentials": {"cell_angstrom": [10.5, 10.5, 28.0], "elements": "O O O O O O O O O O Si O O Si O Si O Si Si Si O O Si O Si Si O O O O O O O O O Si Si Si Si O O O O Si Si Si Si O O O O O O Si O Si Si Si O Si Si O O O Si O O O O O O O O O Hf O O Hf O O O O Hf Hf O Hf Hf O O O O O O O Hf Hf Hf O O O Hf O O O O Hf O O O O O Hf Hf O O O O Hf O O O Hf Hf O O Hf Hf O O O Hf O Hf O O Hf Hf O Hf O Hf O O O O La O La O Ca O O Ca", "tags": "111111010110011001101100110001111110100000001100101011010100010101000000212212122222111121121111122112211112221212222211212122112222211111212211111111111", "positions_angstrom": [[1.113, 5.206, 10.163], [5.863, 7.874, 13.531], [10.444, 7.53, 10.938], [0.302, 1.568, 11.007], [2.884, 5.722, 16.631], [5.887, 2.742, 12.096], [4.453, 9.65, 6.865], [9.934, 6.837, 13.355], [8.537, 1.467, 6.417], [9.238, 5.362, 11.256], [2.389, 5.234, 11.169], [7.376, 3.233, 5.104], [0.946, 4.693, 7.106], [0.9, 0.53, 12.11], [5.734, 0.346, 10.804], [6.876, 3.673, 9.027], [5.668, 2.308, 6.629], [5.861, 1.09, 12.272], [0.058, 2.095, 9.522], [7.638, 4.477, 6.145], [7.11, 4.433, 10.425], [7.025, 2.082, 9.382], [7.037, 1.801, 5.889], [3.736, 7.984, 8.924], [1.894, 3.081, 12.968], [0.025, 9.045, 10.41], [4.227, 7.091, 6.518], [0.634, 2.072, 6.697], [2.06, 8.692, 6.999], [7.908, 7.581, 11.987], [5.533, 7.378, 10.915], [3.661, 5.749, 10.3], [7.29, 0.628, 12.893], [9.198, 9.749, 10.981], [9.601, 3.396, 9.649], [10.15, 5.696, 7.129], [6.882, 4.022, 11.983], [1.544, 3.213, 7.435], [5.978, 0.838, 9.276], [6.539, 0.26, 5.512], [0.088, 8.867, 8.831], [5.784, 6.479, 8.494], [7.687, 3.846, 7.643], [4.573, 2.698, 7.755], [6.324, 7.045, 12.278], [4.669, 6.858, 9.655], [0.469, 8.68, 7.249], [9.09, 5.178, 6.004], [1.321, 9.771, 11.153], [5.279, 3.87, 8.669], [4.743, 0.615, 13.312], [10.352, 9.984, 6.473], [2.003, 6.018, 12.533], [9.37, 6.824, 11.886], [9.738, 0.863, 8.604], [9.462, 3.379, 13.897], [5.798, 6.813, 6.887], [10.049, 4.939, 9.922], [4.536, 1.378, 8.71], [9.944, 0.983, 7.003], [3.575, 8.362, 7.335], [6.312, 5.421, 12.636], [6.461, 5.6, 6.058], [9.228, 2.124, 14.816], [6.073, 9.755, 6.728], [2.671, 3.696, 11.696], [9.519, 5.755, 8.622], [6.605, 8.215, 6.576], [3.15, 3.108, 7.094], [6.627, 10.364, 8.144], [1.504, 2.949, 9.022], [10.481, 7.232, 6.732], [4.773, 1.431, 21.079], [2.961, 10.14, 19.054], [1.271, 8.152, 22.469], [1.268, 9.406, 20.886], [8.482, 8.792, 14.655], [6.52, 5.568, 21.368], [2.003, 1.451, 12.93], [1.273, 6.681, 21.081], [6.519, 4.193, 22.839], [8.267, 9.408, 20.886], [10.02, 5.569, 21.368], [4.772, 2.901, 22.47], [1.585, 7.4, 18.26], [1.425, 5.291, 18.439], [8.591, 9.73, 12.895], [10.018, 5.488, 19.142], [8.27, 6.684, 21.078], [6.406, 5.655, 19.202], [4.228, 7.891, 17.678], [1.274, 4.155, 20.889], [2.267, 3.886, 14.363], [6.526, 0.431, 19.232], [2.531, 7.861, 16.424], [1.085, 9.262, 18.823], [0.82, 5.694, 14.147], [3.022, 1.753, 22.896], [3.02, 4.194, 22.847], [5.217, 10.436, 16.78], [9.664, 8.31, 16.229], [10.016, 1.754, 22.896], [3.022, 7.004, 22.896], [1.515, 3.61, 17.439], [8.1, 3.656, 13.012], [4.719, 5.855, 17.992], [1.028, 9.424, 16.753], [6.52, 9.444, 22.844], [8.271, 1.436, 21.07], [4.771, 6.683, 21.077], [2.504, 1.529, 15.928], [10.018, 0.318, 21.369], [3.155, 3.454, 16.245], [6.519, 7.002, 22.895], [10.02, 7.004, 22.894], [4.776, 9.407, 20.884], [4.768, 4.156, 20.887], [3.02, 0.318, 21.368], [6.706, 8.455, 18.305], [4.709, 3.851, 17.623], [1.27, 1.431, 21.086], [4.958, 9.623, 18.598], [4.772, 8.152, 22.468], [10.098, 0.117, 19.246], [3.021, 9.445, 22.837], [8.27, 2.902, 22.465], [4.107, 0.594, 15.208], [4.861, 2.583, 15.357], [8.27, 4.16, 20.883], [6.525, 1.751, 22.893], [8.27, 8.153, 22.47], [10.019, 4.196, 22.84], [6.523, 0.316, 21.368], [3.157, 5.484, 19.308], [10.395, 0.029, 13.284], [8.252, 6.003, 18.318], [8.252, 9.742, 18.681], [9.524, 8.127, 18.387], [1.27, 2.904, 22.473], [8.837, 10.12, 16.828], [3.021, 5.566, 21.373], [10.015, 9.446, 22.841], [3.528, 9.076, 15.242], [8.363, 6.795, 16.503], [7.803, 4.177, 17.589], [6.754, 4.031, 15.612], [0.834, 7.14, 15.504], [6.241, 8.223, 15.708], [0.29, 3.506, 12.891], [6.333, 3.129, 19.12], [9.75, 4.654, 14.863], [5.736, 5.996, 16.239], [0.187, 1.07, 16.06]]}, "structure_after_r2SCAN": {"cell_angstrom": [10.5, 10.5, 28.0], "elements": "O O O O O O O O O O Si O O Si O Si O Si Si Si O O Si O Si Si O O O O O O O O O Si Si Si Si O O O O Si Si Si Si O O O O O O Si O Si Si Si O Si Si O O O Si O O O O O O O O O Hf O O Hf O O O O Hf Hf O Hf Hf O O O O O O O Hf Hf Hf O O O Hf O O O O Hf O O O O O Hf Hf O O O O Hf O O O Hf Hf O O Hf Hf O O O Hf O Hf O O Hf Hf O Hf O Hf O O O O La O La O Ca O O Ca", "tags": "111111010110011001101100110001111110100000001100101011010100010101000000212212122222111121121111122112211112221212222211212122112222211111212211111111111", "positions_angstrom": [[1.114, 5.239, 10.152], [5.875, 7.961, 13.48], [10.471, 7.607, 11.022], [0.323, 1.611, 11.002], [2.876, 5.853, 16.524], [5.935, 2.817, 12.09], [4.453, 9.65, 6.865], [9.872, 6.756, 13.382], [8.537, 1.467, 6.417], [9.24, 5.397, 11.235], [2.388, 5.272, 11.164], [7.376, 3.233, 5.104], [0.946, 4.693, 7.106], [0.947, 0.564, 12.076], [5.756, 0.376, 10.814], [6.876, 3.673, 9.027], [5.668, 2.308, 6.629], [5.9, 1.169, 12.254], [0.061, 2.102, 9.514], [7.638, 4.477, 6.145], [7.146, 4.438, 10.417], [7.026, 2.084, 9.369], [7.037, 1.801, 5.889], [3.736, 7.984, 8.924], [1.886, 3.12, 12.948], [0.038, 9.088, 10.401], [4.227, 7.091, 6.518], [0.634, 2.072, 6.697], [2.06, 8.692, 6.999], [7.934, 7.639, 11.954], [5.556, 7.401, 10.893], [3.669, 5.766, 10.301], [7.338, 0.748, 12.871], [9.193, 9.809, 10.897], [9.603, 3.402, 9.644], [10.15, 5.696, 7.129], [6.956, 4.076, 11.996], [1.544, 3.213, 7.435], [5.978, 0.838, 9.276], [6.539, 0.26, 5.512], [0.088, 8.867, 8.831], [5.784, 6.479, 8.494], [7.687, 3.846, 7.643], [4.573, 2.698, 7.755], [6.359, 7.105, 12.254], [4.676, 6.868, 9.654], [0.469, 8.68, 7.249], [9.09, 5.178, 6.004], [1.355, 9.827, 11.086], [5.279, 3.87, 8.669], [4.779, 0.707, 13.29], [10.352, 9.984, 6.473], [2.004, 6.072, 12.52], [9.378, 6.845, 11.893], [9.738, 0.863, 8.604], [9.535, 3.411, 13.962], [5.798, 6.813, 6.887], [10.053, 4.943, 9.918], [4.536, 1.378, 8.71], [9.944, 0.983, 7.003], [3.575, 8.362, 7.335], [6.386, 5.486, 12.631], [6.461, 5.6, 6.058], [9.364, 2.157, 14.894], [6.073, 9.755, 6.728], [2.668, 3.735, 11.682], [9.519, 5.755, 8.622], [6.605, 8.215, 6.576], [3.15, 3.108, 7.094], [6.627, 10.364, 8.144], [1.504, 2.949, 9.022], [10.481, 7.232, 6.732], [4.832, 1.669, 20.966], [3.012, 10.334, 18.95], [1.33, 8.39, 22.355], [1.327, 9.644, 20.772], [8.504, 8.905, 14.568], [6.579, 5.806, 21.255], [2.037, 1.489, 12.918], [1.332, 6.919, 20.968], [6.578, 4.431, 22.725], [8.326, 9.646, 20.772], [10.079, 5.808, 21.255], [4.832, 3.139, 22.357], [1.622, 7.553, 18.172], [1.457, 5.443, 18.373], [8.605, 9.818, 12.804], [10.058, 5.694, 19.044], [8.329, 6.922, 20.965], [6.434, 5.86, 19.093], [4.27, 8.055, 17.578], [1.333, 4.393, 20.775], [2.274, 3.946, 14.326], [6.56, 0.646, 19.117], [2.541, 8.028, 16.34], [1.096, 9.408, 18.737], [0.869, 5.783, 14.172], [3.081, 1.991, 22.783], [3.079, 4.432, 22.734], [5.244, 10.588, 16.67], [9.721, 8.561, 16.132], [10.075, 1.993, 22.782], [3.081, 7.243, 22.783], [1.503, 3.722, 17.414], [8.133, 3.719, 13.104], [4.76, 6.03, 17.89], [1.074, 9.632, 16.701], [6.579, 9.683, 22.731], [8.33, 1.674, 20.957], [4.83, 6.921, 20.964], [2.523, 1.674, 15.983], [10.077, 0.556, 21.256], [3.169, 3.583, 16.194], [6.578, 7.24, 22.782], [10.079, 7.242, 22.781], [4.836, 9.646, 20.77], [4.827, 4.394, 20.774], [3.079, 0.557, 21.255], [6.751, 8.638, 18.245], [4.769, 4.017, 17.524], [1.329, 1.669, 20.972], [4.984, 9.799, 18.499], [4.831, 8.39, 22.355], [10.159, 0.378, 19.102], [3.08, 9.684, 22.724], [8.33, 3.14, 22.351], [4.071, 0.721, 15.154], [4.827, 2.737, 15.262], [8.33, 4.398, 20.769], [6.584, 1.99, 22.78], [8.329, 8.391, 22.356], [10.078, 4.434, 22.727], [6.582, 0.554, 21.255], [3.207, 5.67, 19.202], [10.416, 0.028, 13.194], [8.286, 6.166, 18.211], [8.281, 9.94, 18.593], [9.612, 8.374, 18.325], [1.33, 3.142, 22.36], [8.818, 10.318, 16.746], [3.08, 5.804, 21.26], [10.074, 9.684, 22.728], [3.518, 9.239, 15.157], [8.435, 7.026, 16.45], [7.838, 4.348, 17.497], [6.716, 4.151, 15.52], [0.854, 7.344, 15.409], [6.315, 8.4, 15.631], [0.286, 3.523, 12.872], [6.353, 3.31, 19.034], [9.88, 4.676, 14.93], [5.786, 6.153, 16.151], [0.226, 1.522, 16.55]]}, "run_times": ["melt and quench of 2 cells with the learned potential PET-MAD, 64 runs (153 atoms): 2,078 to 5,791 s each on 4 vCPUs (AMD EPYC, Intel Xeon).", "r²SCAN relaxation, 127 runs (153 atoms): 92 to 796 s each on 16 vCPUs (AMD EPYC, Intel Xeon).", "HSE06 single point, 4 runs (153 atoms): 467 to 1,190 s each on 16 vCPUs (AMD EPYC, Intel Xeon)."]}